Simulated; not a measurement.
{"title": "Diffusion of Li through AuAl₂, by Al vacancies", "series": ["Guests in AuAl₂, on the Al site", "Li in intermetallic compounds, on a host atom's site"], "method": "Plane-wave PAW DFT in our DFT code, in a neutral periodic cell of the ideal crystal, of fixed size, at 0 K, with no zero-point energy or spin–orbit coupling. The learned potential PET-MAD-S 1.6 proposed starting structures, and gives none of the values. r²SCAN relaxed them with quicker settings: a 2×2×2 k-mesh, a smearing of 0.2 eV, coarser grids, larger cores for a host's late metals, and plane waves that fade out around 390 eV. r²SCAN's energies are single points at those structures, on a 6×6×6 mesh (interpolated from a coarser one) with that cutoff at 450 eV and a search for lower electronic and magnetic states, and are extrapolated from a smearing of 0.1 eV to none. PBEsol, RPBE and optB86b-vdW gave single points on the coarse mesh, with spin only where r²SCAN has moments and with those structures stretched to each one's own lattice, and take r²SCAN's correction for the mesh.", "search": "The potential found 10 forms and tried 55 paths between them. r²SCAN then made 12 relaxations, screened the saddles that could matter by single points, and made 9 climbing-image elastic bands, from bent starts. No saddle's vibrations were calculated. The search allows one vacancy, within 5.5 Å of the guest, and at most one host atom on a wrong site, so it leaves out clusters of vacancies. This is diffusion through the perfect lattice, while in a real film grain boundaries are often much faster.", "definitions": "The migration barrier is the highest saddle of the lowest path found on which the guest can travel without end, over the defect's lowest form. The pair has to travel as a whole, so the vacancy must also get round the guest, or leave it and come back. A binding energy is positive where the two attract. The activation energies are the highest saddle over the lone guest on its site, with and without the cost of making the vacancy, and hold at low temperature while few guests are paired. But where a vacancy costs less than the binding energy, most guests on these sites are paired in equilibrium, so the one with equilibrium vacancies counts from the pair, and equals the migration barrier. Clusters aren't allowed for. A guest that prefers another sort of site has to pay that difference too. A removed host atom goes to a reservoir at either of two limits. Each is where the host meets that pure element (face-centred cubic Au; face-centred cubic Al) or, if that comes first, where the other element's vacancies cost nothing. Each method has its own limits, which are named as in r²SCAN. These are outer bounds, which ignore antisites, the host's other compounds and any that the guest would form. A relaxation volume is by how much the defect would swell a free crystal, and directions are on the conventional cell's three axes.", "known_errors": "Against measurements, the main method's activation energies with equilibrium vacancies, taken at a pure element's chemical potential or midway between the two and not at these records' narrower limits, were 51% off on average (2.25 eV, and at worst 101% too high, for Mo in MoSi₂) for 10 cases in TiC, ZrC, NbC, NiAl, MoSi₂, TiSi₂, CoSi₂ and TiN, and 9 were too high. That misses our mark for the values. The other functionals erred alike. The cell's size and the search's limits explain a part. The rest, which wasn't tested, is probably that real samples are off stoichiometry, and diffuse by clusters of defects or along boundaries. So diffusion in a real film may be many decades faster. The barrier wasn't checked apart from the other terms. In tests, a final mesh 1.6 times as dense moved 9 barriers by 0.01 eV on average (0.4% of their size, and 0.03 eV at most), and 21 vacancies' formation energies by 0.03 eV on average (1.4% of their size, and 0.13 eV at most). Cells of twice the size moved 14 barriers by 0.09 eV on average (3.0% of their size, and 0.39 eV at most), and 12 vacancies' formation energies by 0.07 eV on average (2.3% of their size, and 0.29 eV at most). VASP in our DFT code's place moved 7 barriers by 0.01 eV on average (0.3% of their size, and 0.02 eV at most), and 4 vacancies' formation energies by 0.01 eV on average (0.3% of their size, and 0.02 eV at most). The search can miss a lower path or form. Of 53 routes that a test searched again, twice as hard and with other potentials, 4 ended with a saddle or a resting form over 0.1 eV lower, and 2 with one that much higher, by up to 23% of the barrier. Binding energies are less sure in proportion. The denser mesh moved 7 of them by 0.03 eV on average (9% of their size, and 0.06 eV at most), and the larger cells moved 10 by 0.04 eV (10%, and 0.14 eV at most).", "host": {"name": "AuAl₂", "structure": "fluorite", "space_group": "Fm-3m (225)", "r²SCAN lattice constants, Å": [6.012, 6.012, 6.012], "r²SCAN bulk modulus, GPa": 118, "supercell": "96 sites, at least 12.02 Å from their images", "formation energy, eV per atom": {"r²SCAN": -0.48, "PBEsol": -0.45, "RPBE": -0.42, "optB86b-vdW": -0.44}, "r²SCAN mean Bader charges, e": {"Au": -3.81, "Al": 1.9}, "r²SCAN chemical potentials, in eV from the pure elements'": {"Au-rich": {"Au": 0.0, "Al": -0.73}, "Al-rich": {"Au": -1.45, "Al": 0.0}}}, "values": {"migration barrier, eV": {"r²SCAN": 1.19, "PBEsol": 1.07, "RPBE": 0.99, "optB86b-vdW": 1.03}, "vacancy's formation energy, eV": {"against pure Al": {"r²SCAN": 1.9, "PBEsol": 1.92, "RPBE": 1.49, "optB86b-vdW": 1.74}, "Au-rich": {"r²SCAN": 1.18, "PBEsol": 1.24, "RPBE": 0.86, "optB86b-vdW": 1.08}, "Al-rich": {"r²SCAN": 1.9, "PBEsol": 1.92, "RPBE": 1.49, "optB86b-vdW": 1.74}}, "activation energy with equilibrium vacancies, eV": {"Au-rich": {"r²SCAN": 2.21, "PBEsol": 2.18, "RPBE": 1.72, "optB86b-vdW": 1.98}, "Al-rich": {"r²SCAN": 2.94, "PBEsol": 2.86, "RPBE": 2.35, "optB86b-vdW": 2.64}}, "binding energy of the lowest pair, eV": {"r²SCAN": 0.15, "PBEsol": 0.13, "RPBE": 0.13, "optB86b-vdW": 0.13}, "activation energy at a fixed concentration of vacancies, eV": {"r²SCAN": 1.04, "PBEsol": 0.94, "RPBE": 0.86, "optB86b-vdW": 0.9}, "r²SCAN binding energy of a pair 5.21 Å apart, eV": 0.15, "the path's highest hop that moves the guest": {"in which": "the guest moves 2.83 Å", "its top over the lowest pair, eV": {"r²SCAN": 0.54, "PBEsol": 0.55, "RPBE": 0.55, "optB86b-vdW": 0.57}}, "directions": "That barrier is for travel in all three dimensions.", "agreement": "r²SCAN, PBEsol, RPBE and optB86b-vdW put the migration barrier from 0.99 to 1.19 eV, a spread of 17% of r²SCAN's value."}, "rates": {"about": "Each is log₁₀ of a rate in s⁻¹, as ν exp(−E/kT) with that functional's energy. ν is 4.7 THz, the frequency in a sine-shaped well of the limiting hop's r²SCAN height, length and mass. That leaves out the entropy and the number of equivalent hops, which can add two or more decades, and an error of 0.1 eV is 0.75 decades at 400 °C.", "one pair's passages over the highest saddle": {"100 °C": {"r²SCAN": -3.4, "PBEsol": -1.8, "RPBE": -0.7, "optB86b-vdW": -1.3}, "400 °C": {"r²SCAN": 3.8, "PBEsol": 4.7, "RPBE": 5.3, "optB86b-vdW": 4.9}, "800 °C": {"r²SCAN": 7.1, "PBEsol": 7.6, "RPBE": 8.0, "optB86b-vdW": 7.8}}}, "the lowest form, in r²SCAN": {"form": "The guest is on a site of Al, 0.05 Å from its centre. Empty site: Al (5.2 Å from the guest).", "guest's nearest atoms' distances, Å": {"Au": [2.64, 2.66, 2.66, 2.66], "Al": [2.98, 2.98, 2.98, 3.0, 3.0, 3.0]}, "guest's Bader charge, e": 0.86, "guest's Bader volume, Å³": 3.4, "guest's moment, μB": 0.0, "relaxation volume, Å³": -2.2, "atoms around the guest (x y z from it, Å)": "Au -1.52 1.52 -1.53; Au -1.51 -1.55 1.55; Au 1.54 1.51 1.55; Au 1.55 -1.55 -1.51; Al 0.02 -0.02 -2.98; Al 0.02 2.98 0.02; Al -2.98 -0.02 0.02; Al 3.00 -0.03 0.03; Al 0.03 -3.00 0.03; Al 0.03 -0.03 3.00"}, "the highest saddle, in r²SCAN": {"on a hop in which": "an atom of Al moves 3.02 Å", "that atom's nearest atoms' distances, Å": {"Au": [2.45, 2.47, 3.17], "Al": [2.91, 2.95, 2.96], "Li": [2.92]}, "guest's nearest atoms' distances, Å": {"Au": [2.62, 2.67, 2.67, 2.69], "Al": [2.92, 2.96, 2.96, 2.99, 3.01, 3.04]}, "guest's Bader charge, e": 0.86, "guest's Bader volume, Å³": 3.4, "guest's moment, μB": 0.0, "relaxation volume, Å³": 1.8, "atoms around the guest (x y z from it, Å)": "Au 1.53 1.50 1.51; Au 1.46 -1.58 -1.58; Au -1.54 1.52 -1.57; Au -1.56 -1.47 1.62; Al -1.52 -2.42 -0.63; Al 2.96 -0.05 -0.04; Al 0.00 2.96 -0.04; Al -2.99 0.01 -0.02; Al 0.02 0.01 3.01; Al -0.03 -0.03 -3.04"}, "path": {"about": "Energies here are r²SCAN's with the quicker settings, over form A, which is the lowest with the final ones. These hops can be repeated without end, and each round advances the guest by 2.13 Å along [1 -1 0] on average.", "forms": {"A": {"energy, eV": 0.0, "form": "The guest is on a site of Al, 0.05 Å from its centre. Empty site: Al (5.2 Å from the guest)."}, "B": {"energy, eV": 0.09, "form": "The guest is on a site of Al, 0.09 Å from its centre. Empty site: Al (2.9 Å from the guest)."}, "C": {"energy, eV": 0.13, "form": "The guest is on a site of Al, 0.02 Å from its centre. Empty site: Al (4.2 Å from the guest)."}}, "hops": [{"from": "B", "to": "C", "in which": "an atom of Al moves 3.02 Å", "top, eV": 1.23}, {"from": "C", "to": "B", "in which": "an atom of Al moves 3.02 Å", "top, eV": 1.23}, {"from": "B", "to": "B", "in which": "the guest moves 2.83 Å", "top, eV": 0.43}]}, "run_times": ["r²SCAN relaxation of the perfect supercell, in our DFT code (96 atoms): 43 s on 16 vCPUs (AMD EPYC).", "r²SCAN single points at the full cutoff, on the fine mesh with a search for lower electronic states, and on the coarse mesh, in our DFT code, 8 runs (95 to 96 atoms): 23 to 37 s each on one H100.", "single points in PBEsol, RPBE, optB86b-vdW, in our DFT code, 4 runs (95 to 96 atoms): 11 to 21 s each on one H100.", "relaxations of a reference crystal or molecule in each functional, in our DFT code, 8 runs (1 to 3 atoms): 5 to 16 s each on 8 vCPUs (AMD EPYC, Intel Xeon).", "a search for forms and paths with the learned potential PET-MAD-S 1.6, which only proposes structures (95 atoms): 578 s on 8 vCPUs (Intel Xeon).", "a stretch of the search for the lowest path, which is many r²SCAN relaxations and elastic bands, in our DFT code (95 atoms): 122 s on one H100.", "a search for single sites' forms with the learned potential PET-MAD-S 1.6, which only proposes structures, 2 runs (95 to 96 atoms): 44 to 202 s each on 4 vCPUs (AMD EPYC, Intel Xeon).", "r²SCAN relaxations of one site, in our DFT code, 2 runs (95 to 96 atoms): 31 to 123 s each on 8 vCPUs (AMD EPYC)."]}